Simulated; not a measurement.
{"formula": "Co3AsO8", "space_group": "C2/m", "property": "refractive index and optical absorption", "method": {"name": "r²SCAN+U by independent particles, moved to HSE06's gap, without excitons, local fields, phonons or spin–orbit coupling", "program": "dft", "known_error": "We have no test on magnets, and in our tests on 54 other crystals with direct gaps over 1.2 eV, it missed the refractive index measured below the gap by 3% on average."}, "notes": ["In a magnet one shift for all transitions is crude, and those within an ion's own shell, which colour many such crystals, are missing.", "The onsets share the error of HSE06's gap. In our tests on 44 magnetic insulators of 3d metals, HSE06 missed the measured gap, mostly an edge of absorption, by 0.7 eV on average, and was usually too wide.", "The remaining notes are on the crystal's structure and ground state.", "In our tests on oxides, the gap in r²SCAN with a U missed measured ones by 0.5 eV on average, and was about as often too wide as too narrow.", "r²SCAN+U can choose the wrong magnetic order, or give one to a crystal that really has none.", "With a U, an order of the d orbitals can distort a crystal far more than it really does."], "structure": {"cell": {"a": 9.64, "b": 5.616, "c": 5.621, "beta": 125.65}, "sites": [["Co", "2a", 0, 0, 0], ["Co", "4e", 0.25, 0.25, 0], ["As", "2c", 0, 0, 0.5], ["O", "4i", 0.2351, 0, 0.7544], ["O", "4i", 0.2412, 0, 0.2043], ["O", "8j", 0.012, 0.2224, 0.7547]], "relaxed_in": "r²SCAN+U (U = 2.3 eV on Co)", "starting_structure": "a calculated one, made by putting other elements into a structure from the Materials Project or the Crystallography Open Database and relaxing it with the learned potential PET-OMat"}, "values": {"refractive_index_at_long_wavelengths": 2.5, "electronic_permittivity": 6.24, "refractive_index_at_589_nm": 2.73, "refractive_index_at_589_nm_by_polarisation": {"along c": 2.62, "perpendicular to the bc plane": 2.74, "along b": 2.84}, "birefringence_at_long_wavelengths": 0.16, "birefringence_at_589_nm": 0.225, "abbe_number": null, "onset_of_direct_absorption_at_1_per_μm_eV": 2.66, "onset_above_band_gap_eV": 0.06, "onset_of_direct_absorption_at_10_per_μm_eV": 2.99, "direct_absorption_at_589_nm_per_μm": 0, "efficiency_of_an_ideal_solar_cell_0.5_μm_thick_by_direct_absorption_percent": 9.3}, "ground_state": {"method": "r²SCAN+U", "program": "dft", "energy_above_hull_meV_per_atom": 139, "magnetic_order": "antiferromagnetic"}, "notes_on_the_results": {"notes": ["Every transition is moved up by 1.09 eV, which makes the least direct gap 2.62 eV, as in HSE06. That is also its band gap, to within 0.02 eV.", "The transition across r²SCAN+U's least direct gap is weak: its Kane energy 2|p|²/m is 0.36 eV, as a mean over polarisations. The first transition at that point whose mean Kane energy is 1 eV or more lies 1.63 eV higher.", "Some polarisation reaches 1 per μm at 2.62 eV, and at 2.78 eV all of them do, a spread of 0.16 eV. The first polarisation lies nearly perpendicular to the ab plane and the last at 6° from a, 90° apart.", "Up to 10 eV, the mean ε₂, smoothed, has peaks of 7.7 at 3.5 eV, 6.6 at 4.2 eV and 7.5 at 5.7 eV.", "The mean index rises by 0.2852 from 656 to 486 nm, for an Abbe number of 6.1, which doesn't count, since the crystal absorbs at or near those wavelengths.", "Sunlight (AM1.5G) offers 5.0 mA/cm² above the band gap of 2.60 eV, of which a film 500 nm thick on a mirror, with no reflection at its front, absorbs 4.4. With only the radiative loss of a perfect absorber with that gap, a film's efficiency would be 9.3%.", "The remaining notes are on the crystal's structure and ground state.", "The crystal's relaxation began in space group R-3m with 12 atoms in the primitive cell, and didn't keep that symmetry."]}, "run_times": {"this_property": ["HSE06 single point with band energies (24 atoms, 36 k-points, bands at 7 k-points, spin-polarised): 2.1 min on 16 vCPUs (AMD EPYC).", "r²SCAN+U single point with independent-particle optics, 2 runs (24 atoms, 192 k-points, spin-polarised): 2.5 min (1 k-point for the optics, 62 empty bands) and 31 min (90 empty bands) on 16 vCPUs (AMD EPYC).", "Together these used 9.4 vCPU-hours."]}}